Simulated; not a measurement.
{"formula": "TiMoB3", "space_group": "Cmcm", "property": "electric field gradients and quadrupole couplings", "method": {"name": "r²SCAN", "program": "dft", "known_error": "In our tests on 74 crystals, 83 quadrupole couplings of various elements lay typically 10% from the measured ones, and within 25% four times in five, though small ones can be far off."}, "notes": ["The gradients are for atoms at rest. Vzz is the tensor's principal value of largest size. A coupling is the size of eQVzz/h, for the isotope's tabulated quadrupole moment Q (Stone, IAEA, INDC(NDS)-0833, 2021). A site's number counts its element's sites in the structure's order."], "caution": "Some of these results are doubtful; see the notes after them.", "values": {"sites": {"Ti": {"Vzz_1e21_V_per_m2": 1.04, "asymmetry": 0.19, "isotope": "49Ti", "quadrupole_coupling_size_MHz": 6.2, "highest_NQR_line_MHz": 1.32}, "Mo": {"Vzz_1e21_V_per_m2": 3.4, "asymmetry": 0.23, "isotope": "95Mo", "quadrupole_coupling_size_MHz": 1.81, "highest_NQR_line_MHz": 0.537}, "B1": {"Vzz_1e21_V_per_m2": -0.11, "asymmetry": 0.87, "Vzz_axis": "along b (towards a neighbouring B)", "isotope": "11B", "quadrupole_coupling_size_MHz": 0.108, "highest_NQR_line_MHz": 0.06}, "B2": {"Vzz_1e21_V_per_m2": 0.23, "asymmetry": 0.08, "Vzz_axis": "along a", "isotope": "11B", "quadrupole_coupling_size_MHz": 0.223, "highest_NQR_line_MHz": 0.112}, "B3": {"Vzz_1e21_V_per_m2": 0.06, "asymmetry": 0.28, "Vzz_axis": "along b", "isotope": "11B", "quadrupole_coupling_size_MHz": 0.06, "highest_NQR_line_MHz": 0.03}}}, "structure": {"cell": {"a": 3.181, "b": 18.969, "c": 3.053}, "sites": [["Ti", "4c", 0, 0.07, 0.25], ["Mo", "4c", 0, 0.7962, 0.25], ["B", "4c", 0, 0.3849, 0.25], ["B", "4c", 0, 0.4773, 0.25], ["B", "4c", 0, 0.6642, 0.25]], "relaxed_in": "r²SCAN", "starting_structure": "a guess, made by putting other elements into another crystal's structure, and relaxing or resizing it with learned potentials"}, "ground_state": {"method": "r²SCAN", "program": "dft", "energy_above_hull_meV_per_atom": 16, "magnetic_order": "none"}, "notes_on_the_results": {"notes": ["By Löwdin's projections, B1's p orbital along the axis of Vzz holds 0.87 electrons, and the two across it 0.89 each on average; B2's p orbital along the axis of Vzz holds 0.93 electrons, and the two across it 0.87 each on average; B3's p orbital along the axis of Vzz holds 0.89 electrons, and the two across it 0.87 each on average. These counts move charge from anions to cations, so they compare only between sites with like neighbours, and to about 0.03 electron. In our tests an imbalance of under 0.2 electron followed the gradient poorly.", "At Ti and Mo, a coarser mesh of k-points may change the gradient by up to a quarter, or by 0.04 × 10²¹ V/m² where it is small.", "Where the asymmetry is near 1, Vzz's sign and axis say little."]}, "run_times": {"this_property": ["r²SCAN single point with electric field gradients, 2 runs (10 atoms): 7 s (2,080 k-points) and 15 s (4,104 k-points) on 16 vCPUs (AMD EPYC).", "r²SCAN single point (10 atoms, 960 k-points): 19 s on 4 vCPUs (AMD EPYC).", "Together these used 7.1 vCPU-minutes."]}}